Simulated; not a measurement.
{"formula": "ZrTiAgAu", "space_group": "P4mm", "property": "electric field gradients and quadrupole couplings", "method": {"name": "r²SCAN", "program": "dft", "known_error": "These runs use the DFT code's usual PAW data, as the ground state did."}, "notes": ["The gradients are for atoms at rest. Vzz is the tensor's principal value of largest size. A coupling is the size of eQVzz/h, for the isotope's tabulated quadrupole moment Q (Stone, IAEA, INDC(NDS)-0833, 2021).", "Spin–orbit coupling is left out, which can move the gradients at and beside Au. In our tests it moved some heavy elements' by next to nothing, and Bi's in Bi₂Se₃ by over half.", "The gradients are those of the magnetic state, whose order, uneven filling of the orbitals or slight distortion can give a site a gradient or an asymmetry that the structure's symmetry forbids. Where it makes a site's atoms differ, the largest is given. An NQR line leaves out the hyperfine field of that order, which would split it."], "caution": "Some of these results are doubtful; see the notes after them.", "values": {"sites": {"Zr": {"Vzz_1e21_V_per_m2": 3.8, "asymmetry": 0.0, "isotope": "91Zr", "quadrupole_coupling_size_MHz": 16.2, "highest_NQR_line_MHz": 4.86}, "Ti": {"Vzz_1e21_V_per_m2": 1.74, "asymmetry": 0.0, "isotope": "49Ti", "quadrupole_coupling_size_MHz": 10.4, "highest_NQR_line_MHz": 2.23}, "Ag": {"Vzz_1e21_V_per_m2": -4.75, "asymmetry": 0.0}, "Au": {"Vzz_1e21_V_per_m2": -17.1, "asymmetry": 0.0, "Vzz_axis": "along c (towards a neighbouring Ti)", "isotope": "197Au", "quadrupole_coupling_size_MHz": 227, "highest_NQR_line_MHz": 113}}}, "structure": {"cell": {"a": 3.438, "c": 6.272}, "sites": [["Zr", "1a", 0, 0, 0], ["Ti", "1b", 0.5, 0.5, 0.2833], ["Ag", "1a", 0, 0, 0.5065], ["Au", "1b", 0.5, 0.5, 0.7555]], "relaxed_in": "r²SCAN", "starting_structure": "a calculated one from the Alexandria database"}, "ground_state": {"method": "r²SCAN", "program": "dft", "energy_above_hull_meV_per_atom": 45, "magnetic_order": "antiferromagnetic"}, "notes_on_the_results": {"notes": ["By Löwdin's projections in the DFT code, Au's d orbitals hold 9.60 electrons, and dxy + dx²−y² − (dxz + dyz)/2 − dz² is +0.03, with z along the axis of Vzz. These counts move charge from anions to cations, so they compare only between sites with like neighbours, and to about 0.03 electron. A positive imbalance makes Vzz more positive, but uneven p orbitals, which aren't counted, often outweigh it.", "The gradient at Au is less sure than the known error says. Those of linear gold(I) were 11 to 38% too small, and those of square-planar gold(III) up to 1.9 mm/s off, most of all where the measured one is near zero.", "At Zr, Ti and Ag, a coarser mesh of k-points may change the gradient by up to a quarter, or by 0.04 × 10²¹ V/m² where it is small.", "The remaining notes are on the crystal's structure and ground state.", "Only some starts reach its moments, and DFT often gives such a metal moments that the real one lacks, so this one's may not be real."]}, "run_times": {"this_property": ["r²SCAN single point with electric field gradients (8 atoms, 3,087 k-points, spin-polarised): 56 s on 16 vCPUs (AMD EPYC).", "r²SCAN single point with electric field gradients on a coarser k-mesh as a check (8 atoms, 1,600 k-points, spin-polarised): 4.0 min on 4 vCPUs (Intel Xeon).", "r²SCAN single point (8 atoms, 576 k-points, spin-polarised): 72 s on 4 vCPUs (AMD EPYC).", "Together these used 36 vCPU-minutes."]}}